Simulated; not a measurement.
{"formula": "MgMnSc4S8", "space_group": "R3m", "property": "band gap and magnetic moments under pressure", "method": {"name": "r²SCAN, from cells of slightly less and more volume with the shape and atoms relaxed, at 0 K", "program": "dft", "known_error": "In our tests of r²SCAN on nine mostly stiff crystals without moments, the gap's dE/d ln V was on average 1.0 eV from the measured one and its dE/dP 7 meV per GPa, though a soft crystal's error per GPa can be many times that, and those tests say nothing of a magnet's slopes."}, "notes": ["The remaining notes are on the crystal's structure and ground state.", "r²SCAN can choose the wrong magnetic order, or give one to a crystal that really has none."], "caution": "The crystal's structure or ground state is in some doubt; see the notes after the results.", "structure": {"cell": {"a": 7.564, "c": 18.379}, "sites": [["Mg", "3a", 0, 0, 0], ["Mn", "3a", 0, 0, 0.3745], ["Sc", "3a", 0, 0, 0.7572], ["Sc", "9b", 0.1634, 0.8366, 0.2125], ["S", "3a", 0, 0, 0.1345], ["S", "3a", 0, 0, 0.6219], ["S", "9b", 0.1552, 0.8448, 0.4637], ["S", "9b", 0.1767, 0.8233, 0.9579]], "relaxed_in": "r²SCAN", "starting_structure": "a calculated one from the Alexandria database"}, "values": {"gap_slope_with_pressure_meV_per_GPa": -41.7, "gap_slope_with_log_volume_eV": 3.15, "least_direct_gap_slope_with_log_volume_eV": 3.02, "log_moment_slope_with_log_volume": 0.05, "hydrostatic_bulk_modulus_GPa": 75.5}, "ground_state": {"method": "r²SCAN", "program": "dft", "energy_above_hull_meV_per_atom": 72, "band_gap_eV": 1.39, "magnetic_order": "antiferromagnetic"}, "notes_on_the_results": {"notes": ["With 2% less and more volume (steps of 0.02 in ln V), and the shape and atoms relaxed, in the same magnetic order, the pressure changes by +1.57 and −1.45 GPa, which is a bulk modulus of 75.5 GPa. Each 1% of volume changes a by 0.31% and c by 0.39%.", "The r²SCAN gap changes by −64 meV when squeezed and by +62 meV when stretched, so dE/d ln V is 3.15 eV and dE/dP is −41.7 meV per GPa.", "The least direct gap changes by −61 meV when squeezed and by +60 meV when stretched, so its dE/d ln V is 3.02 eV and its dE/dP is −40.0 meV per GPa.", "The integral of the spin density's size, which is 0.36 μB per atom, changes by −0.10% when squeezed and by +0.09% when stretched, so d ln m/d ln V is 0.05.", "The remaining notes are on the crystal's structure and ground state.", "Without a U, the gap in r²SCAN of a compound with moments on an open d shell can be several times too narrow."]}, "run_times": {"this_property": ["r²SCAN relaxation in a fixed cell, 5 runs (28 atoms, 64 k-points, spin-polarised): from 23 s (3 steps) to 44 s (5 steps) on 16 vCPUs (AMD EPYC), summing to 2.7 min.", "r²SCAN single point with band energies, 3 runs (28 atoms, 64 k-points, bands at 9 k-points, spin-polarised): 18 to 20 s each on 16 vCPUs (AMD EPYC), summing to 56 s.", "Together these used 58 vCPU-minutes."]}}